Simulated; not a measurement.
{"material": "amorphous Ta₇₀Si₃₀ oxide", "family": "amorphous high-κ oxides", "design": {"base": "Ta", "second": "Si", "second_percent": 30, "third": null, "third_percent": 0, "fourth": null, "fourth_percent": 0, "nitrogen": 0}, "nominal_atomic_percent": {"O": 70.15, "Si": 8.96, "Ta": 20.9}, "method": "One cell of this glass, which learned potentials quenched from the melt and DFT then relaxed. One cell's values scatter about the glass's. Springs kept the hot anions from pairing. So fast a quench leaves more disorder than a real glass has, and the composition may really crystallise or unmix. VASP then calculated the cells in r²SCAN+rVV10 at one k-point, without spin. A cell counts as relaxed if no force is over 0.15 eV/Å. A learned potential proposes how the ions follow a strain or a field, and directions in which it slides are pinned. That can leave one cell's modulus a fifth too high. The moduli are Voigt's averages, an upper bound. Neighbours are counted within 1.32 times the cation's usual distance to its three nearest anions, and their means are over the cations. The mean bond length averages each kind of bond's median. The formation energy is from the elements' crystals and molecules, whose runs had their own cutoff and k-meshes, with no correction. The electrons' responses are plain r²SCAN's. The spectrum is of independent electrons on a finer mesh, with the empty bands raised by HSE06's shift. Tauc's line is fitted where α is 30,000 to 200,000 per cm, and no gap is given where it ends well below the cells' lowest transitions. The index is at 633 nm, from ε∞ in a finite field, with that spectrum's dispersion.", "check_against_measurements": {"summary": "Against measurements on dense films and bulk glasses of oxides and oxynitrides, this method's mean error, and its root-mean-square error in a change, were: density 1% low and 5% (45 cases); Young's modulus 18% low and 21% (29 cases); index 1% high and 3% (34 cases); dielectric constant κ 3% low and 37% (76 cases); Tauc gap 13% low and 23% (31 cases, and 1 with no value). Over amorphous materials of all sorts, they were 1% high and 2% for 50 bond lengths, and 1% high and 13% for 53 coordination numbers. No formation energy or thermal conductivity was compared.", "properties": {"density": {"bar": "met", "least_change_taken_as_resolved": "12%"}, "Young's modulus": {"bar": "missed, with an error in a change of 21% (23% among films), against a bar of 11% and 64% for predicting no change", "least_change_taken_as_resolved": "26%"}, "refractive index": {"bar": "missed, with an error in a change of 4.1% among films, against a bar of 3.5% and 19% for predicting no change", "least_change_taken_as_resolved": "7%"}, "dielectric constant κ": {"bar": "missed, with an error in a change of 37% (45% among films), against a bar of 15% and 90% for predicting no change", "least_change_taken_as_resolved": "57%"}, "Tauc gap": {"bar": "missed, with an error in a change of 23%, against a bar of 9% and 39% for predicting no change", "least_change_taken_as_resolved": "26%"}, "mean bond length": {"bar": "missed, with an error in a change of 2.7% among films, against a bar of 2% and 22% for predicting no change", "least_change_taken_as_resolved": "4%"}, "mean coordination number": {"bar": "missed, with an error in a change of 13% (15% among films), against a bar of 10% and 69% for predicting no change", "least_change_taken_as_resolved": "17%"}}}, "atoms_in_the_cell": {"O": 73, "Si": 9, "Ta": 22}, "density_g_per_cm3": 6.024, "youngs_modulus_gpa": 88.773, "mean_coordination": 5.226, "mean_bond_length_angstrom": 1.874, "formation_energy_ev_per_atom": -2.995, "bulk_modulus_gpa": 57.4, "shear_modulus_gpa": 35.731, "failures": [], "structure_from_the_learned_potential": {"cubic_cell_side_angstrom": 11.473, "positions_angstrom": {"O": [[2.055, 6.151, 0.116], [6.337, 11.361, 11.421], [0.286, 6.085, 8.119], [4.42, 7.466, 11.411], [9.729, 4.228, 8.656], [5.142, 1.882, 1.064], [10.201, 5.781, 5.228], [6.42, 5.9, 10.77], [0.071, 11.199, 4.062], [3.764, 11.139, 0.501], [10.358, 3.456, 3.561], [10.713, 3.339, 6.678], [6.124, 10.959, 3.346], [1.359, 2.653, 8.38], [3.827, 3.749, 8.735], [4.658, 6.604, 8.659], [9.849, 5.626, 2.359], [7.429, 10.347, 6.513], [3.173, 3.76, 2.139], [11.102, 8.266, 6.639], [10.573, 0.008, 1.371], [6.657, 7.01, 6.87], [8.896, 5.244, 11.167], [1.001, 10.653, 11.223], [1.657, 8.929, 4.862], [0.304, 7.145, 3.196], [9.766, 3.251, 1.065], [9.529, 8.507, 2.151], [4.057, 4.68, 11.156], [2.998, 6.789, 3.722], [2.517, 8.487, 1.26], [0.588, 4.238, 1.463], [8.833, 10.863, 10.839], [1.54, 9.677, 7.417], [0.16, 4.271, 10.132], [3.157, 10.034, 3.074], [1.669, 0.701, 2.175], [5.132, 8.385, 5.181], [10.256, 11.039, 6.403], [2.326, 2.705, 10.909], [6.949, 3.828, 0.912], [3.429, 1.697, 3.854], [8.328, 2.744, 9.97], [0.9, 2.433, 4.704], [2.355, 8.505, 10.163], [1.401, 4.645, 6.435], [7.189, 6.365, 1.588], [8.957, 11.201, 4.007], [9.307, 6.978, 7.803], [3.744, 1.248, 7.413], [8.131, 10.715, 1.904], [8.259, 7.168, 4.559], [6.41, 4.062, 8.694], [11.11, 10.924, 9.198], [7.318, 1.147, 4.769], [4.559, 1.326, 10.067], [8.039, 4.572, 6.588], [2.466, 11.334, 9.0], [5.404, 8.496, 2.419], [3.396, 6.682, 6.39], [3.828, 4.129, 4.718], [7.493, 1.63, 2.256], [4.275, 9.368, 7.639], [0.619, 9.608, 2.256], [1.167, 4.995, 4.013], [1.743, 11.453, 5.852], [4.253, 10.847, 5.47], [10.44, 8.996, 4.389], [7.146, 8.95, 0.137], [11.308, 8.368, 9.224], [10.719, 1.822, 10.539], [5.584, 3.251, 3.131], [8.13, 1.65, 7.386]], "Si": [[6.342, 2.659, 1.83], [4.945, 0.687, 0.003], [7.54, 0.366, 3.295], [10.884, 7.428, 7.995], [7.618, 10.51, 0.374], [10.567, 4.163, 2.113], [4.004, 3.139, 3.41], [7.455, 5.262, 0.39], [2.79, 7.569, 11.405]], "Ta": [[5.026, 5.056, 9.598], [9.852, 7.176, 3.455], [2.624, 5.46, 5.115], [4.848, 7.709, 6.978], [3.187, 10.957, 7.11], [8.343, 6.376, 6.306], [10.191, 10.253, 2.776], [8.057, 3.325, 8.163], [1.807, 8.178, 3.189], [6.012, 7.703, 0.921], [2.295, 4.218, 0.524], [1.654, 0.936, 4.152], [9.893, 3.637, 10.675], [0.141, 9.889, 5.779], [11.266, 4.155, 5.063], [0.234, 4.174, 8.145], [4.825, 9.83, 4.003], [8.412, 0.231, 6.056], [3.065, 2.08, 9.077], [10.599, 0.067, 10.912], [2.13, 10.613, 1.322], [1.179, 9.784, 9.307]]}}, "structure_relaxed_by_dft": {"cubic_cell_side_angstrom": 11.419, "positions_angstrom": {"O": [[2.033, 6.181, 0.145], [6.275, 11.224, 0.023], [0.396, 6.169, 8.173], [4.402, 7.491, 11.27], [9.954, 4.267, 8.886], [5.048, 1.864, 0.966], [10.122, 5.754, 5.27], [6.411, 5.95, 10.775], [0.029, 11.15, 4.031], [3.674, 11.093, 0.403], [10.234, 3.335, 3.642], [10.668, 3.374, 6.791], [6.085, 10.869, 3.346], [1.481, 2.684, 8.276], [4.029, 3.633, 8.604], [4.661, 6.469, 8.579], [9.649, 5.52, 2.48], [7.362, 10.29, 6.572], [2.873, 3.738, 2.007], [11.025, 8.216, 6.602], [10.496, 0.032, 1.376], [6.648, 6.948, 6.893], [8.946, 5.208, 11.167], [0.914, 10.603, 11.168], [1.595, 8.84, 4.787], [0.212, 7.073, 3.118], [9.421, 3.141, 1.169], [9.41, 8.463, 2.137], [3.949, 4.677, 11.009], [2.953, 6.756, 3.587], [2.48, 8.495, 1.206], [0.201, 4.153, 1.191], [8.799, 10.915, 10.779], [1.517, 9.64, 7.36], [0.599, 4.345, 10.178], [3.092, 10.01, 3.021], [1.583, 0.728, 2.135], [5.127, 8.279, 5.123], [10.191, 10.983, 6.386], [2.485, 2.602, 10.757], [6.856, 3.786, 0.764], [3.365, 1.705, 3.727], [8.758, 2.567, 10.058], [0.882, 2.422, 4.755], [2.305, 8.508, 10.053], [1.372, 4.677, 6.389], [7.188, 6.308, 1.617], [8.866, 11.19, 4.035], [9.29, 6.935, 7.878], [3.813, 1.185, 7.253], [8.104, 10.684, 1.912], [8.168, 7.135, 4.617], [6.654, 3.945, 8.992], [11.081, 11.087, 9.136], [7.214, 1.162, 4.832], [4.673, 1.198, 9.886], [8.116, 4.524, 6.776], [2.46, 11.341, 8.915], [5.356, 8.421, 2.332], [3.381, 6.63, 6.313], [3.709, 4.127, 4.576], [7.332, 1.652, 2.298], [4.278, 9.286, 7.6], [0.545, 9.555, 2.208], [1.051, 4.963, 3.967], [1.72, 11.374, 5.786], [4.188, 10.683, 5.369], [10.332, 8.953, 4.368], [7.213, 8.874, 0.121], [11.158, 8.484, 9.198], [11.113, 1.953, 10.798], [5.395, 3.377, 2.924], [8.183, 1.631, 7.462]], "Si": [[6.228, 2.668, 1.733], [4.914, 0.634, 11.357], [7.442, 0.409, 3.349], [10.848, 7.447, 8.006], [7.623, 10.452, 0.366], [10.282, 4.036, 2.185], [3.823, 3.178, 3.224], [7.477, 5.225, 0.396], [2.778, 7.585, 11.294]], "Ta": [[5.078, 4.951, 9.545], [9.702, 7.151, 3.462], [2.565, 5.488, 4.996], [4.847, 7.625, 6.933], [3.209, 10.855, 7.001], [8.357, 6.314, 6.37], [10.062, 10.223, 2.762], [8.279, 3.258, 8.348], [1.698, 8.128, 3.089], [6.029, 7.619, 0.823], [2.134, 4.204, 0.276], [1.618, 0.936, 4.114], [10.201, 3.696, 10.869], [0.128, 9.845, 5.739], [11.173, 4.118, 5.101], [0.397, 4.238, 8.14], [4.8, 9.668, 3.884], [8.341, 0.231, 6.1], [3.156, 1.973, 8.952], [10.573, 0.211, 10.886], [2.09, 10.587, 1.306], [1.131, 9.832, 9.247]]}}, "run_times": ["melt and quench on the learned potential PET-MAD-S 1.6 (with VASP's single points, to correct its pressure), 6 runs (97 to 104 atoms): 3,472 to 9,896 s each on 4 vCPUs (AMD EPYC, Intel Xeon).", "r²SCAN+rVV10 relaxation in VASP, 6 runs (97 to 104 atoms): 358 to 1,567 s each on 16 vCPUs (AMD EPYC, Intel Xeon).", "r²SCAN response to a field in VASP, 4 runs (97 to 104 atoms): 1,051 to 2,190 s each on 16 vCPUs (AMD EPYC, Intel Xeon).", "r²SCAN+rVV10 force constants in VASP, 4 runs (97 to 104 atoms): 656 to 841 s each on 16 vCPUs (AMD EPYC, Intel Xeon).", "r²SCAN+rVV10 elastic constants in VASP, 6 runs (97 to 104 atoms): 760 to 1,418 s each on 16 vCPUs (AMD EPYC, Intel Xeon).", "HSE06 levels in VASP, 4 runs (97 to 104 atoms): 183 to 288 s each on 16 vCPUs (AMD EPYC, Intel Xeon).", "r²SCAN optical spectrum in VASP, 4 runs (97 to 104 atoms): 427 to 1,349 s each on 16 vCPUs (AMD EPYC, Intel Xeon)."]}